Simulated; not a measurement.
{"formula": "AgBiS2", "space_group": "R-3m", "property": "Bader charges", "method": {"name": "r²SCAN, with Bader's analysis of the density", "program": "our DFT code", "known_error": "In our tests on over 100 crystals, our DFT code's and VASP's mean charges of an element differed by 0.01 e in the median, and by about 0.3 e at most, in perchlorates, where our DFT code's match a calculation with all the electrons."}, "notes": ["A Bader charge is not an oxidation state: in a salt it's usually smaller, and in an alloy it also counts how the atoms share the space.", "Our own script averages the atoms' charges, and gives any maximum of the density on a bond between two like atoms of a non-metal or metalloid to those atoms.", "The values leave out spin–orbit coupling.", "The remaining notes are on the crystal's structure and ground state.", "A measured crystal that otherwise matches it is reported with a distortion to a lower symmetry, which the calculated one lacks.", "r²SCAN puts Cu's and Ag's filled d levels too high, so such a compound's gap is typically 0.6 to 1.1 eV too narrow, and can close.", "With spin–orbit coupling a gap in r²SCAN is usually too narrow, so it needn't be nearer the real one than the gap without."], "structure": {"cell": {"a": 4.027, "c": 19.013}, "sites": [["Ag", "3a", 0, 0, 0], ["Bi", "3b", 0, 0, 0.5], ["S", "6c", 0, 0, 0.2525]], "relaxed_in": "r²SCAN", "starting_structure": "a calculated one from the Materials Project"}, "values": {"mean_charges_e": {"Ag": 0.5, "Bi": 1.33, "S": -0.91}, "mean_basin_volumes_Å3": {"Ag": 18.9, "Bi": 21.7, "S": 24.2}}, "ground_state": {"method": "r²SCAN", "program": "our DFT code", "energy_above_hull_meV_per_atom": 10, "magnetic_order": "none"}, "notes_on_the_results": {"notes": ["The remaining notes are on the crystal's structure and ground state.", "The crystal lies 10 meV per atom above another structure of this formula, one from our own calculations in space group P3_121."]}, "run_times": {"this_property": ["Our DFT code, r²SCAN single point with Bader charges (4 atoms, 500 k-points): 3 s on 4 vCPUs (AMD EPYC)."]}}